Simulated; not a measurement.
{"formula": "KY(SO4)2", "space_group": "R-3", "property": "orbital make-up of the electronic states", "method": {"name": "r²SCAN, with Löwdin's projections of the states", "program": "our DFT code", "known_error": "In our tests on 61 crystals, our DFT code and VASP agreed within 0.05 eV on a centre and 1 point on a share nine times in ten, but another choice of orbitals often changes a share by 10 to 60% of itself, and typically moves a centre by 0.1 eV, or by 0.3 for an early metal's d and 0.7 for a metal's p."}, "notes": ["Our DFT code projects the states on free atoms' orbitals, made orthogonal by Löwdin's method, and our own script averages over energy, so counts and shares are approximate.", "A shell's centre is the mean energy of the middle 80% of its filled states, over all its element's atoms, and its marks are the means around their 10% and 90% points. Its count includes its share of the bonds, so a formally empty shell has one too.", "What a shell has below the lowest energy that is counted, as in the 2s bands of N, O and F, is left out, so its count can be short.", "Energies are from the valence-band top, and states are counted down to −12 eV, or −17 for K 3p. A shell may have gaps between its marks, so its centre is a mean and needn't be a level. Weight in a distant band can pull a mark far out, and the centre too.", "The shares of the highest filled and the lowest empty state are means over any states that are degenerate with them. Those within 0.3 eV can differ, since a flatter band nearby can outweigh that state.", "The rest of the states lies in shells that aren't named, such as most elements' outer s, or in no orbital, as between the atoms. Most metals' empty p shells aren't projected on, so their neighbours' counts and shares take in part of that weight.", "The d shell of Y is wide enough to take in part of the neighbours' states, so its weight in the filled states can be too high.", "The remaining notes are on the crystal's structure and ground state.", "The gap in r²SCAN is typically 20 to 30% too narrow, by our tests."], "caution": "The crystal's structure or ground state is in some doubt; see the notes after the results.", "values": {"filled_shells": {"K 3p": {"electrons_per_atom": 6.0, "centre_eV": -10.72, "lower_mark_eV": -10.8, "upper_mark_eV": -10.7}, "Y 4d": {"electrons_per_atom": 1.1, "centre_eV": -4.01, "lower_mark_eV": -8.1, "upper_mark_eV": -0.6}, "S 3p": {"electrons_per_atom": 1.2, "centre_eV": -5.95, "lower_mark_eV": -6.6, "upper_mark_eV": -3.9}, "O 2p": {"electrons_per_atom": 4.9, "centre_eV": -2.61, "lower_mark_eV": -6.6, "upper_mark_eV": -0.3}}, "shares_within_0.3_eV_of_the_valence_band_top_percent": {"O 2p": 98, "Y 4d": 1, "the rest": 1}, "shares_within_0.3_eV_of_the_conduction_band_bottom_percent": {"Y 4d": 85, "O 2p": 6, "S 3p": 3, "the rest": 6}, "shares_of_the_highest_filled_state_percent": {"O 2p": 99, "the rest": 1}, "shares_of_the_lowest_empty_state_percent": {"Y 4d": 84, "O 2p": 7, "S 3p": 2, "the rest": 8}}, "structure": {"cell": {"a": 5.096, "c": 22.953}, "sites": [["K", "3a", 0, 0, 0], ["Y", "3b", 0, 0, 0.5], ["S", "6c", 0, 0, 0.2482], ["O", "6c", 0, 0, 0.3111], ["O", "18f", 0.0158, 0.2811, 0.225]], "relaxed_in": "r²SCAN", "starting_structure": "a calculated one, made by putting other elements into a structure from the Materials Project or the Crystallography Open Database and relaxing it with the learned potential PET-OMat"}, "ground_state": {"method": "r²SCAN", "program": "our DFT code", "energy_above_hull_meV_per_atom": 19, "magnetic_order": "none"}, "notes_on_the_results": {"notes": ["The highest energy at which K 3p holds most of the states is −10.68 eV, and the next band begins 1.60 eV above that.", "The remaining notes are on the crystal's structure and ground state.", "The crystal lies 19 meV per atom above another structure of this formula, one built by analogy with a form of KNdS₂O₈, in space group P-1."]}, "run_times": {"this_property": ["Our DFT code, r²SCAN single point with density of states (12 atoms, 6×6×6 k-mesh, 13×13×13 k-mesh for the density of states): 12 s on 16 vCPUs (AMD EPYC)."]}}